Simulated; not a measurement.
{"formula": "La2TiRh4Ge3", "space_group": "P-4m2", "property": "relaxed structure and formation energy", "method": {"name": "r²SCAN", "program": "dft", "known_error": "On alloys and other crystals with few anions or none in our tests, it missed measured formation enthalpies by 0.05 eV per atom and volumes by 1.5% on average. Its competing phases and elements may have used any of our builds. Put on one zero, their energies agreed within 0.13 meV per atom in nine of ten, but about one magnetic run in fifty ended in another state."}, "notes": ["A learned potential took the relaxation's first steps, and DFT finished it. No distortion of lower symmetry was looked for, except any that an order of spins or orbitals brings, so the crystal may be unstable against one.", "The hull is built from a list of measured and predicted phases of these elements, in the same method. Most of those were relaxed by a learned potential and then loosely by DFT, which in a few left the potential's cell as it was.", "In our tests the cohesive energies of 22 transition metals missed by 0.4 eV per atom on average, and a compound carries its elements' errors in proportion.", "The states at the Fermi level are averaged over about 0.1 eV.", "A label such as Rh1 counts that element's sites, in the structure's order.", "Our list of phases has no other structure of this formula, so none was compared."], "values": {"formation_energy_eV_per_atom": -0.948, "energy_above_hull_meV_per_atom": 6, "cohesive_energy_eV_per_atom": 5.54, "band_gap_eV": 0.0, "states_at_fermi_level_per_eV_per_atom": 0.52, "unenhanced_sommerfeld_coefficient_mJ_per_K2_per_mol_of_atoms": 1.22, "density_g_per_cm3": 8.5, "volume_Å3_per_atom": 18.67, "magnetic_order": "none", "dimensions_of_bonding": 3, "is_polar": false, "nearest_neighbours_Å": {"Rh–Ge": 2.48, "Ti–Rh": 2.55, "La–Rh": 3.21}, "neighbours": {"La": "8 Rh (4 at 3.21 and 4 at 3.35 Å), 6 Ge (4 at 3.23 and 2 at 3.42 Å) and 2 Ti at 3.42 Å [1 more Ge at 3.95 Å]", "Ti": "4 Rh at 2.55 Å, 4 Ge at 2.96 Å and 4 La at 3.42 Å [distorted cuboctahedron]", "Rh1 and Rh2": "4 Ge at 2.48 Å, 4 Rh at 2.96 Å and 4 La at 3.35 Å", "Rh3": "3 Ge (1 at 2.54 and 2 at 2.55 Å), 2 Ti at 2.55 Å and 4 La at 3.21 Å", "Ge1": "4 Rh at 2.55 Å, 4 Ti at 2.96 Å and 4 La at 3.42 Å [distorted cuboctahedron]", "Ge2": "5 Rh (4 at 2.48 and 1 at 2.54 Å) and 4 La at 3.23 Å"}, "shortest_distances_of_other_pairs_Å": {"Ge–Ge": 3.98}, "lowest_mixture_of_other_formulas": [{"formula": "La3Rh4Ge4", "space_group": "Immm", "share_of_atoms": 0.65, "formation_energy_eV_per_atom": -0.993, "structure_is_from": "the Materials Project"}, {"formula": "Ti9Rh11", "space_group": "I4/m", "share_of_atoms": 0.182, "formation_energy_eV_per_atom": -0.842, "structure_is_from": "our own calculations"}, {"formula": "LaRh2Ge2", "space_group": "I4/mmm", "share_of_atoms": 0.114, "formation_energy_eV_per_atom": -0.967, "structure_is_from": "the Materials Project"}, {"formula": "TiRhGe", "space_group": "Ima2", "share_of_atoms": 0.054, "formation_energy_eV_per_atom": -0.833, "structure_is_from": "the Materials Project"}], "energy_above_that_mixture_meV_per_atom": 6}, "structure": {"cell": {"a": 4.187, "c": 10.648}, "sites": [["La", "2g", 0, 0.5, 0.254], ["Ti", "1a", 0, 0, 0], ["Rh", "1c", 0.5, 0.5, 0.5], ["Rh", "1d", 0, 0, 0.5], ["Rh", "2g", 0, 0.5, 0.8628], ["Ge", "1b", 0.5, 0.5, 0], ["Ge", "2g", 0, 0.5, 0.6246]], "relaxed_in": "r²SCAN", "before_relaxation": {"source": "a calculated one from the Alexandria database", "space_group": "P-4m2", "cell": {"a": 4.208, "c": 10.709}, "sites": [["La", "2g", 0, 0.5, 0.2539], ["Ti", "1a", 0, 0, 0], ["Rh", "1c", 0.5, 0.5, 0.5], ["Rh", "1d", 0, 0, 0.5], ["Rh", "2g", 0, 0.5, 0.8624], ["Ge", "1b", 0.5, 0.5, 0], ["Ge", "2g", 0, 0.5, 0.6257]]}}, "notes_on_the_results": {"notes": ["The formation energy is relative to double hcp La, ω-Ti (lower in r²SCAN than its usual form), fcc Rh and diamond Ge.", "The relaxed crystal is itself among the listed phases, one from Alexandria.", "No lower state came from starting with parallel or opposed spins."]}, "run_times": {"relaxation_and_ground_state": ["The learned potential PET-MAD, first guess at the structure, which DFT may not use (10 atoms): 11 s on 4 vCPUs (AMD EPYC).", "r²SCAN single point, 8 runs (10 atoms): from 11 s (196 k-points, light settings) to 26 s (196 k-points, spin-polarised, light settings) on 4 vCPUs (AMD EPYC), summing to 2.6 min.", "r²SCAN single point, 3 runs (20 atoms, spin-polarised, light settings): from 17 s (100 k-points) to 33 s (128 k-points) on 16 vCPUs (AMD EPYC), summing to 74 s.", "r²SCAN relaxation (10 atoms, 196 k-points, 5 steps): 28 s on 4 vCPUs (AMD EPYC).", "r²SCAN single point with band energies (10 atoms, 256 k-points, bands at 126 k-points): 16 s on 16 vCPUs (AMD EPYC).", "Together these used 37 vCPU-minutes."]}}